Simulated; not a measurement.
{"property": "hyperfine couplings of a paramagnetic defect, as ESR and ENDOR would see them", "host": "zinc-blende GaP", "formula": "GaP", "defect": "Te on a site of P next to a vacancy of Ga", "symbol": "Te_P–v_Ga", "charge": -1, "spin_S": "1/2", "method": "Every coupling is calculated by DFT, and not measured, in the plane-wave PAW program VASP 6.6.1 (a patched build), with the tensors as in Szász, Hornos, Marsman and Gali (Phys. Rev. B 88, 075202). Each is under its method's name: the screened hybrid HSE06; DD-PBE0, an unscreened hybrid with a share of 1/ε∞ = 0.107 of exact exchange (with ε∞ from r²SCAN in our DFT code); the meta-GGA r²SCAN; or the GGA PBEsol. With less exact exchange a trapped carrier tends to spread further. The cell has 216 sites, on r²SCAN's lattice from our DFT code, with one mean-value k-point, a cutoff of 280 eV and the PAW files Ga_GW, P_GW and Te_GW. The starting structure and the spin came from an earlier search over sites, shapes and spins, in r²SCAN and HSE06 in our DFT code. HSE06 relaxed it at that spin, aiming at forces under 0.05 eV/Å. Each method was then made self-consistent at that one structure and spin, from HSE06's orbitals. To show the one k-point's error, which is probably smaller in the hybrids, PBEsol was also run on a 2×2×2 Monkhorst–Pack mesh. It leaves out the frozen core's polarisation at Ga, P and Te. No quadrupole coupling is given for Ga, as the field gradient there depends too much on the PAW file or on spin–orbit coupling. The calculation is scalar-relativistic, with no spin–orbit coupling, and so has no g shift and no orbital term. It has no vibrations either. Nuclear spins, moments and abundances are from EasySpin's table, after Stone (IAEA INDC(NDS)-0658 and 0650).", "lab_check": "For nuclei other than transition-metal guests' own, the method passed its check against 73 measured couplings of 45 centres: HSE06's median error in a coupling's size was 7%, with 65 within 30%. DD-PBE0's was 7%, r²SCAN's 10% and PBEsol's 19%. HSE06's median error in 16 measured quadrupole couplings' sizes was 8%, and 58 of 71 centres had the point group of their source's model. Signs weren't checked, and many of the measured values were read from abstracts or from others' tables. Another 8 measured centres have no finished calculation.", "known_error": "In tests in HSE06 on a few centres, the largest coupling of the atom with the most spin changed by up to 7% in a cell twice as large (5 centres, in SiC, AlN, Si₃N₄ and HfO₂), by up to 3% with a higher cutoff and finer grids (9 centres), and by under 1% when relaxed further (10). In the first two of those tests, weaker couplings changed by up to 11% and 6%. All of those were at the Γ point. For five more centres in smaller cells of InGaZnO₄, In₂O₃ and ZnO, three of them at a mean-value point, the higher cutoff and finer grids changed none by over 4%. In narrower gaps the spin reaches further, and the errors are larger: for Se⁺ in Si, in PBEsol, 512 sites on a mesh changed the nearest Si's coupling by about 20%, and a weaker one by over a factor of two. Each PAW file was tested on a few small radicals or free ions, against all-electron X2C in PySCF in the same functional, with the coupling's operator by our own code. Each isotope below has VASP's error in a for the worst test with s-like spin, and for the worst with pure p or d spin, whose a comes from polarisation alone, where there was such a test. Those errors are percentages of the all-electron HSE06 value, and a positive one lies on the side away from zero. With p or d spin, much of r²SCAN's and PBEsol's difference from HSE06 in a is this error in the core's treatment, so b and the atoms' spins compare the functionals more fairly. The field gradients weren't tested in that way. Quadrupole couplings of B, Zn, Ga, Ge and In may be somewhat off. Searching 61 defects again, with three times the random moves, found a lower state at 7 of their 183 stable charges (4%).", "definitions": "Couplings are for H = S·A·I, with the state's whole spin S, and include the sign of the isotope's magnetic moment. The isotropic part a is the contact term. The axial part b is half of the dipolar principal value of largest size, so an axial tensor has a + 2b along its axis and a − b across it. At g = 2, 28.0 MHz splits a line by 1 mT. Vzz is the electric field gradient's principal value of largest size, and η is |Vxx − Vyy|/|Vzz|. In the methods other than HSE06, b and Vzz are from the principal values whose axes lie nearest to HSE06's. An atom's spin is the net spin, in electrons, of all the space that is nearer to it than to any other atom, so a vacancy's is shared among its neighbours. The parts by angular momentum are those within its PAW sphere, which misses much of a diffuse orbital and can take in some of a neighbour's. Places are in Å from the defect's middle. They and the axes are in the Cartesian frame of the primitive cell below. A small v is a vacancy.", "structure_in_HSE06": {"in_words": "One Te lies 0.37 Å from a 4-fold site of P, with 3 Ga at 2.60 to 2.63 Å. A 4-fold site of Ga is empty, 1.99 Å from the Te.", "atoms_as_element_x_y_z_spin": ["Te -0.59 0.57 -0.57 0.02", "P 1.83 -1.85 -0.67 0.03", "P 1.83 0.67 1.86 0.03", "P -0.81 -1.97 1.97 0.64", "Ga -2.19 2.24 0.63 0.00", "Ga -2.19 -0.63 -2.24 0.00", "Ga 0.67 2.20 -2.20 0.01"]}, "spin_on_all_atoms_by_element": {"HSE06": {"Ga": 0.07, "P": 0.91, "Te": 0.02}, "DD-PBE0": {"Ga": 0.09, "P": 0.9, "Te": 0.01}, "r²SCAN": {"Ga": 0.07, "P": 0.92, "Te": 0.01}, "PBEsol": {"Ga": 0.11, "P": 0.87, "Te": 0.01}, "PBEsol on the mesh": {"Ga": 0.12, "P": 0.86, "Te": 0.02}}, "isotopes": {"¹²⁵Te": {"I": "1/2", "γ/2π_MHz/T": -13.545, "natural_abundance_percent": 7.07, "tests_on_radicals": {"with s-like spin": {"all_electron_a_in_HSE06_MHz": -3150, "VASP's_error_percent": {"HSE06": -4, "r²SCAN": -17, "PBEsol": 0}}, "with pure p spin": {"all_electron_a_in_HSE06_MHz": 307, "VASP's_error_percent": {"HSE06": 92, "r²SCAN": 212, "PBEsol": 50}}, "VASP's_error_in_b_in_HSE06_percent": 3}}, "³¹P": {"I": "1/2", "γ/2π_MHz/T": 17.251, "natural_abundance_percent": 100.0, "tests_on_radicals": {"with s-like spin": {"all_electron_a_in_HSE06_MHz": 1159, "VASP's_error_percent": {"HSE06": 2, "r²SCAN": -4, "PBEsol": 3}}, "with pure p spin": {"all_electron_a_in_HSE06_MHz": 131, "VASP's_error_percent": {"HSE06": 14, "r²SCAN": -21, "PBEsol": 31}}, "VASP's_error_in_b_in_HSE06_percent": -1}}, "⁶⁹Ga": {"I": "3/2", "γ/2π_MHz/T": 10.248, "Q_barn": 0.171, "natural_abundance_percent": 60.108, "tests_on_radicals": {"with s-like spin": {"all_electron_a_in_HSE06_MHz": 1783, "VASP's_error_percent": {"HSE06": 1, "r²SCAN": -4, "PBEsol": 1}}, "with pure p spin": {"all_electron_a_in_HSE06_MHz": -310, "VASP's_error_percent": {"HSE06": 6, "r²SCAN": 39, "PBEsol": 2}}, "VASP's_error_in_b_in_HSE06_percent": 3}}}, "about_the_shells": "No symmetry was imposed on the runs. The approximate point group has those of the crystal's operations that keep the nearby atoms within 0.07 Å (0.2 Å in a flexible network, if its bonds match), and the main spins and their couplings within 15%, in HSE06 or on a mesh if one was run. Spins and tensors are averaged over it, since the supercell and its k-point often have less symmetry than the defect. Where they split like nuclei by more than that, the group found is too low. A shell is the nuclei of one element that lie about as far from the defect's middle and whose principal values match within about 5% of the largest, by symmetry or by chance. Its values are their mean, and its place, neighbours and axis are those of one of them. Only the defect's own atoms, those with the most spin and the most strongly coupled are given, and none that lies nearly as close to the defect's image in the next cell. The values are for one frozen structure, whose spin can be gathered on fewer atoms than ESR finds. A real centre that hops or tunnels between like distortions shows their average, and one on another of the host's sites may differ.", "approximate_point_group": "Cs", "shells": [{"nucleus": "¹²⁵Te", "count": 1, "role": "the defect's own", "caution": "Some of these results are doubtful; see the notes after them.", "place_Å": "-0.59 0.57 -0.57", "from_the_nearest_atom_with_the_most_spin_Å": 3.59, "neighbours": "3 Ga at 2.60 to 2.63 Å", "spin_on_each_atom": {"HSE06": 0.016, "DD-PBE0": 0.015, "r²SCAN": 0.013, "PBEsol": 0.015, "PBEsol on the mesh": 0.018}, "spin_in_its_sphere_in_HSE06": {"s": 0.002, "p": 0.009, "d": 0.002}, "isotropic_a_MHz": {"HSE06": -95.0, "DD-PBE0": -37.3, "r²SCAN": -73.1, "PBEsol": 11.3, "PBEsol on the mesh": -14.7}, "axial_b_MHz": {"HSE06": -15.6, "DD-PBE0": -14.8, "r²SCAN": -12.3, "PBEsol": -14.8, "PBEsol on the mesh": -17.6}, "principal_values_in_HSE06_MHz": [-126, -80.2, -78.6], "axis_of_b_in_HSE06": "-0.01 -0.71 0.71", "notes_on_the_results": {"caution": ["Between the one k-point and the mesh, PBEsol differs by over a third in this shell's largest hyperfine coupling, so every method is rough there."]}}, {"nucleus": "³¹P", "count": 1, "role": "the one with the most spin in HSE06", "place_Å": "-0.81 -1.97 1.97", "neighbours": "3 Ga at 2.35 Å", "spin_on_each_atom": {"HSE06": 0.64, "DD-PBE0": 0.562, "r²SCAN": 0.583, "PBEsol": 0.449, "PBEsol on the mesh": 0.459}, "spin_in_its_sphere_in_HSE06": {"s": 0.025, "p": 0.338, "d": -0.001}, "isotropic_a_MHz": {"HSE06": 397, "DD-PBE0": 324, "r²SCAN": 448, "PBEsol": 289, "PBEsol on the mesh": 299}, "axial_b_MHz": {"HSE06": 218, "DD-PBE0": 193, "r²SCAN": 197, "PBEsol": 154, "PBEsol on the mesh": 157}, "principal_values_in_HSE06_MHz": [833, 180, 180], "axis_of_b_in_HSE06": "0.59 0.57 -0.57"}, {"nucleus": "³¹P", "count": 2, "place_Å": "1.83 -1.85 -0.67", "from_the_nearest_atom_with_the_most_spin_Å": 3.73, "neighbours": "3 Ga at 2.31 to 2.33 Å", "spin_on_each_atom": {"HSE06": 0.031, "DD-PBE0": 0.041, "r²SCAN": 0.04, "PBEsol": 0.051, "PBEsol on the mesh": 0.051}, "spin_in_its_sphere_in_HSE06": {"s": 0.003, "p": 0.017}, "isotropic_a_MHz": {"HSE06": 60.6, "DD-PBE0": 65.9, "r²SCAN": 77.1, "PBEsol": 73.2, "PBEsol on the mesh": 77.8}, "axial_b_MHz": {"HSE06": 10.6, "DD-PBE0": 13.9, "r²SCAN": 13.3, "PBEsol": 16.9, "PBEsol on the mesh": 15.8}, "principal_values_in_HSE06_MHz": [81.8, 50.3, 49.7], "axis_of_b_in_HSE06": "0.71 -0.20 -0.68"}, {"nucleus": "³¹P", "count": 2, "place_Å": "-3.49 -1.92 4.65", "from_the_nearest_atom_with_the_most_spin_Å": 3.79, "neighbours": "4 Ga at 2.36 to 2.38 Å", "spin_on_each_atom": {"HSE06": 0.044, "DD-PBE0": 0.046, "r²SCAN": 0.046, "PBEsol": 0.046, "PBEsol on the mesh": 0.043}, "spin_in_its_sphere_in_HSE06": {"s": 0.002, "p": 0.027}, "isotropic_a_MHz": {"HSE06": 42.3, "DD-PBE0": 36.2, "r²SCAN": 49.2, "PBEsol": 35.4, "PBEsol on the mesh": 39.4}, "axial_b_MHz": {"HSE06": 18.0, "DD-PBE0": 18.7, "r²SCAN": 18.4, "PBEsol": 18.2, "PBEsol on the mesh": 16.8}, "principal_values_in_HSE06_MHz": [78.3, 24.9, 23.9], "axis_of_b_in_HSE06": "0.67 0.38 -0.64"}, {"nucleus": "³¹P", "count": 1, "place_Å": "-0.76 -4.65 4.65", "from_the_nearest_atom_with_the_most_spin_Å": 3.79, "neighbours": "4 Ga at 2.36 to 2.38 Å", "spin_on_each_atom": {"HSE06": 0.039, "DD-PBE0": 0.039, "r²SCAN": 0.04, "PBEsol": 0.037, "PBEsol on the mesh": 0.039}, "spin_in_its_sphere_in_HSE06": {"s": 0.002, "p": 0.023}, "isotropic_a_MHz": {"HSE06": 41.9, "DD-PBE0": 34.6, "r²SCAN": 45.0, "PBEsol": 31.4, "PBEsol on the mesh": 35.4}, "axial_b_MHz": {"HSE06": 15.6, "DD-PBE0": 15.5, "r²SCAN": 15.5, "PBEsol": 14.4, "PBEsol on the mesh": 15.4}, "principal_values_in_HSE06_MHz": [73.0, 26.7, 25.9], "axis_of_b_in_HSE06": "-0.43 -0.64 0.64"}, {"nucleus": "⁶⁹Ga", "count": 2, "place_Å": "-2.11 -3.29 0.53", "from_the_nearest_atom_with_the_most_spin_Å": 2.35, "neighbours": "4 P at 2.35 to 2.38 Å", "spin_on_each_atom": {"HSE06": 0.009, "DD-PBE0": 0.01, "r²SCAN": 0.007, "PBEsol": 0.012, "PBEsol on the mesh": 0.012}, "spin_in_its_sphere_in_HSE06": {"s": -0.003, "p": -0.002, "d": 0.011}, "isotropic_a_MHz": {"HSE06": -51.3, "DD-PBE0": -42.2, "r²SCAN": -42.8, "PBEsol": -28.2, "PBEsol on the mesh": -27.1}, "axial_b_MHz": {"HSE06": 2.65, "DD-PBE0": 2.77, "r²SCAN": 2.24, "PBEsol": 2.7, "PBEsol on the mesh": 2.54}, "principal_values_in_HSE06_MHz": [-55.6, -52.3, -46.0], "axis_of_b_in_HSE06": "0.63 0.55 0.55"}, {"nucleus": "⁶⁹Ga", "count": 1, "place_Å": "0.64 -3.28 3.28", "from_the_nearest_atom_with_the_most_spin_Å": 2.35, "neighbours": "4 P at 2.35 to 2.38 Å", "spin_on_each_atom": {"HSE06": 0.006, "DD-PBE0": 0.007, "r²SCAN": 0.003, "PBEsol": 0.008, "PBEsol on the mesh": 0.009}, "spin_in_its_sphere_in_HSE06": {"s": -0.003, "p": -0.005, "d": 0.01}, "isotropic_a_MHz": {"HSE06": -48.0, "DD-PBE0": -40.7, "r²SCAN": -41.4, "PBEsol": -30.4, "PBEsol on the mesh": -29.4}, "axial_b_MHz": {"HSE06": -1.51, "DD-PBE0": -1.21, "r²SCAN": -1.3, "PBEsol": -0.85, "PBEsol on the mesh": -0.94}, "principal_values_in_HSE06_MHz": [-51.0, -47.8, -45.2]}, {"nucleus": "⁶⁹Ga", "count": 2, "place_Å": "3.25 2.07 0.65", "from_the_nearest_atom_with_the_most_spin_Å": 5.88, "neighbours": "4 P at 2.33 to 2.39 Å", "spin_on_each_atom": {"HSE06": 0.009, "DD-PBE0": 0.01, "r²SCAN": 0.01, "PBEsol": 0.011, "PBEsol on the mesh": 0.011}, "spin_in_its_sphere_in_HSE06": {"s": 0.001, "p": 0.007, "d": 0.002}, "isotropic_a_MHz": {"PBEsol": 18.5, "PBEsol on the mesh": 25.1}, "axial_b_MHz": {"HSE06": 3.35, "DD-PBE0": 3.85, "r²SCAN": 3.89, "PBEsol": 4.23, "PBEsol on the mesh": 3.76}, "principal_values_in_HSE06_MHz": [26.3, 16.4, 16.1], "axis_of_b_in_HSE06": "-0.59 -0.55 0.59"}], "agreement_between_methods": {"about": "Each is against HSE06. The overlap is 1 − Σ|s − s′|/Σ(|s| + |s′|) over all atoms, and is 1 where their spins are the same. The counts and the mean are over the shells above that have a principal value of 5 MHz or more in HSE06, and the mean is of the changes' sizes, in the principal value whose axis lies nearest to that of HSE06's largest.", "DD-PBE0": {"overlap_of_the_atoms'_spins": 0.92, "shells_with_the_same_sign_of_a": "8 of 8", "same_strongest_shell": true, "mean_change_in_the_largest_principal_value_percent": 16}, "r²SCAN": {"overlap_of_the_atoms'_spins": 0.93, "shells_with_the_same_sign_of_a": "8 of 8", "same_strongest_shell": true, "mean_change_in_the_largest_principal_value_percent": 13}, "PBEsol": {"overlap_of_the_atoms'_spins": 0.81, "shells_with_the_same_sign_of_a": "7 of 8", "same_strongest_shell": true, "mean_change_in_the_largest_principal_value_percent": 32}}, "host_crystal": {"space_group": "F-43m", "primitive_cell_Å": ["2.7260 -2.7260 0.0000", "-2.7260 0.0000 -2.7260", "2.7260 2.7260 0.0000"], "supercell_matrix": [[-3, -6, -3], [-3, 0, 3], [-3, 0, -3]], "nearest_image_Å": 16.4}, "run_times": ["a rough start in PBEsol or PBEsol+U, an HSE06 relaxation, and the couplings in HSE06 and then in the three other methods, and in PBEsol on a mesh, in VASP (215 atoms): 7,625 s on 32 vCPUs (AMD EPYC)."]}